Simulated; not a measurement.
{"formula": "TiNi12Ga3", "space_group": "P4/mmm", "property": "Bader charges", "method": {"name": "r²SCAN, with Bader's analysis of the density", "program": "our DFT code", "known_error": "In our tests on over 100 crystals, our DFT code's and VASP's mean charges of an element differed by 0.01 e in the median, and by about 0.3 e at most, in perchlorates, where our DFT code's match a calculation with all the electrons."}, "notes": ["Sites are numbered by element in the order of the structure's list, and are given only where an element's atoms differ by 0.05 e or more.", "A Bader charge is not an oxidation state: in a salt it's usually smaller, and in an alloy it also counts how the atoms share the space.", "Our own script averages the atoms' charges, and gives any maximum of the density on a bond between two like atoms of a non-metal or metalloid to those atoms.", "Electrons between the atoms, as in an electride, count as an atom's unless the density has a maximum there."], "caution": "The crystal's structure or ground state is in some doubt; see the notes after the results.", "values": {"mean_charges_e": {"Ti": 1.45, "Ni": -0.23, "Ga": 0.45}, "charges_of_unlike_sites_e": {"Ni1": -0.46, "Ni2": -0.15, "Ni3": -0.15, "Ni4": -0.32, "Ni5": -0.16}, "mean_basin_volumes_Å3": {"Ti": 8.8, "Ni": 11.4, "Ga": 11.0}}, "structure": {"cell": {"a": 3.553, "c": 14.126}, "sites": [["Ti", "1a", 0, 0, 0], ["Ni", "1c", 0.5, 0.5, 0], ["Ni", "1d", 0.5, 0.5, 0.5], ["Ni", "2h", 0.5, 0.5, 0.251], ["Ni", "4i", 0, 0.5, 0.1265], ["Ni", "4i", 0, 0.5, 0.3753], ["Ga", "1b", 0, 0, 0.5], ["Ga", "2g", 0, 0, 0.2519]], "relaxed_in": "r²SCAN", "starting_structure": "a calculated one from the Alexandria database"}, "ground_state": {"method": "r²SCAN", "program": "our DFT code", "energy_above_hull_meV_per_atom": 0, "magnetic_order": "ferromagnetic", "kind_of_order_is_decided_in_this_method": false}, "notes_on_the_results": {"notes": ["The remaining notes are on the crystal's structure and ground state.", "The magnetic order is undecided, since the lowest states are too close to rank with confidence. DFT often gives a metal weak moments that the real one lacks, so this one's may not be real."]}, "run_times": {"this_property": ["Our DFT code, r²SCAN single point with Bader charges (16 atoms, 1,352 k-points, spin-polarised): 91 s on 16 vCPUs (AMD EPYC)."]}}